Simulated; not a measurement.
{"formula": "SrSc3(BO3)4", "space_group": "R32", "property": "surface energy and work function", "of": {"face": "(1 1 -2 0)", "terminations": ["O, with 2 O at 0.17 Å and Sc at 0.35 Å beneath it as cut", "4 O, with 2 Sc at 0.18 Å beneath it as cut"]}, "method": {"name": "r²SCAN on a slab", "program": "dft", "known_error": "In our r²SCAN tests on four faces of Fe and Ni, work functions were 0.25 to 1.0 eV too low, and Fe's mean surface energy matched measurement; other magnets' are untested."}, "notes": ["The slab was started in the crystal's magnetic order, and no other was tried at the face.", "The surface stress is rough: in our test on one face of a metal, it went from 0.8 to 1.9 N/m with the mesh and the thickness.", "The cut breaks 13.1 Sc–O (2.14 to 2.15 Å) and 4.4 Sr–O (2.55 Å) bonds per nm², for the two new faces together.", "The slab's two sides differ, so its energy and stress are their means, and any pair of numbers is in the order of the terminations.", "The slab is bare and stoichiometric. A learned potential (PET-OMat) chose its cut and starting positions, from which r²SCAN relaxed it, with its middle held. A reconstruction may have been missed, and no other thickness was tried.", "The remaining notes are on the crystal's structure and ground state.", "Without a U, r²SCAN can turn an insulating oxide or halide with moments into a metal.", "r²SCAN can give a metal moments that are too large, or that the real one lacks, and can choose the wrong order."], "caution": "The crystal's structure or ground state is in some doubt; see the notes after the results.", "values": {"mean_surface_energy_J_per_m2": 1.15, "work_function_eV": [6.11, 6.56], "mean_tensile_surface_stress_averaged_over_directions_N_per_m": 0.5, "outer_atoms_move_out_from_slab_middle_A": [{"O": 0.0}, {"O": 0.12}]}, "structure": {"cell": {"a": 9.84, "c": 8.083}, "sites": [["Sr", "3a", 0, 0, 0], ["Sc", "9d", 0.5512, 0, 0], ["B", "3b", 0, 0, 0.5], ["B", "9e", 0.4467, 0, 0.5], ["O", "9e", 0.5871, 0, 0.5], ["O", "9e", 0.8603, 0, 0.5], ["O", "18f", 0.023, 0.2179, 0.1884]], "relaxed_in": "r²SCAN", "starting_structure": "a calculated one from the Alexandria database", "slab": {"atoms": 60, "thickness_A": 14.8, "surface_cell": {"a": 6.29, "b": 7.83, "gamma": 111.1}}}, "ground_state": {"method": "r²SCAN", "program": "dft", "energy_above_hull_meV_per_atom": 40, "magnetic_order": "ferromagnetic", "kind_of_order_is_decided_in_this_method": false}, "notes_on_the_results": {"notes": ["The remaining notes are on the crystal's structure and ground state.", "The magnetic order is undecided, since the lowest states are too close to rank with confidence.", "The ground state's Fermi level lies about 0.3 eV below a gap of about 4.9 eV, with 1 hole between them for every 20 atoms. A functional without exact exchange, or a high symmetry, can spread out a carrier that the real crystal traps."]}, "run_times": {"this_property": ["The learned potential PET-OMat, first guess at the structure, which DFT may not use (20 atoms): 11 s on 4 vCPUs (AMD EPYC).", "The learned potential PET-OMat, screening and relaxations of candidate slabs, 4 runs: from 94 s (at most 96 atoms, 1 face) to 23 min (at most 200 atoms, 7 faces) on 16 vCPUs (AMD EPYC), summing to 31 min.", "r²SCAN relaxation in a fixed cell, 4 runs (spin-polarised, cell with vacuum): from 1.7 min (60 atoms, 30 k-points, 6 steps) to 14 min (80 atoms, 20 k-points, 10 steps) on 16 vCPUs, summing to 21 min.", "r²SCAN single point, 8 runs (spin-polarised): from 52 s (20 atoms, 882 k-points) to 7.5 min (40 atoms, 81 k-points, cell with vacuum) on 16 vCPUs, summing to 31 min.", "r²SCAN single point with band energies (80 atoms, 42 k-points, bands at 17 k-points, spin-polarised, cell with vacuum): 10 min on 16 vCPUs (Intel Xeon).", "Together these used 25 vCPU-hours.", "These runs were for 4 cuts of its faces together."]}}